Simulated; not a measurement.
{"formula": "MoSeS", "space_group": "P6_3mc", "property": "point defect", "of": {"defect": "Mn on Mo's site"}, "method": {"name": "r²SCAN+rVV10 supercell at one k-point, searched from several starting structures in PBEsol, corrected for its size, and set against HSE06's band edges", "program": "VASP 6.6.1, with our DFT code for the band edges and the permittivity, and pydefect 0.10.1 for the correction", "known_error": "Twenty-nine levels of Ti to Cu, nearly all in tetrahedral semiconductors, were 0.2 eV from measured ones on average, but both in gaps of over 3.5 eV were 0.8 too high; formation energies were 0.5 eV off for Schottky and Frenkel pairs, nearly all in halides, and a like calculation of neutral oxygen vacancies was 0.8 eV off."}, "notes": ["Charges from +3 to −3 were calculated, in a supercell of 54 atoms whose images lie 9.7 Å apart. There, at one mean-value k-point, away from Γ, VASP relaxed 34 defect structures with PBEsol, and then, with r²SCAN+rVV10, the best at each charge that the defect held. A relaxation stops, often at its first step in the second functional, once it is predicted to gain under 4 meV more in the first or 8 meV in the second, and that gain is counted. One that runs out of steps may have up to 50 meV left. The size correction (after Kumagai and Oba) uses a static permittivity of 6.4 to 15.8 by axis."], "caution": "Some of these results are doubtful; see the notes after them.", "structure": {"cell": {"a": 3.238, "c": 12.733}, "sites": [["Mo", "2b", "1/3", "2/3", 0], ["Se", "2b", "1/3", "2/3", 0.367], ["S", "2b", "1/3", "2/3", 0.6195]], "relaxed_in": "r²SCAN+rVV10", "starting_structure": "a calculated one from the Open Quantum Materials Database"}, "values": {"host_band_gap_eV": 1.36, "stable_charges": [1, 0, -1, -2], "transition_levels": [{"charges": "+1/0", "above_valence_band_eV": 0.06, "below_conduction_band_eV": 1.31}, {"charges": "0/-1", "above_valence_band_eV": 0.87, "below_conduction_band_eV": 0.49}, {"charges": "-1/-2", "above_valence_band_eV": 1.3, "below_conduction_band_eV": 0.07}], "formation_energy_with_fermi_level_at_valence_band_top_eV": {"+1": 1.54, "0": 1.6, "-1": 2.47, "-2": 3.76}, "formation_energy_with_fermi_level_in_mid_gap_eV": 1.6, "growth_for_these_energies": {"favours_the_defect": "most", "chemical_potentials_from_elements_at_0_K_eV": {"Mn": -1.67, "Mo": -1.88}, "in_equilibrium_with": ["the phases into which the crystal would decompose, in its place", "solid MoS₂ from the Materials Project", "solid MnSe₂ (structure by analogy)"]}, "unpaired_electrons": {"+1": 0, "0": 1, "-1": 2, "-2": 3}, "capture_of_a_carrier": {"charge_before": -1, "captures": "hole", "zero_phonon_line_eV": 0.87, "relaxation_energy_eV": 0.06, "mean_phonon_energy_meV": null, "huang_rhys_factor": null, "classical_barrier_to_nonradiative_capture_eV": null, "emission_peak_if_radiative_eV": 0.81, "emission_width_at_300_K_eV": 0.13}}, "ground_state": {"method": "r²SCAN+rVV10", "program": "our DFT code", "energy_above_hull_meV_per_atom": 6, "magnetic_order": "none"}, "notes_on_the_results": {"notes": ["Aligned by the mean electrostatic potential, HSE06's valence-band top lies 0.24 eV below r²SCAN+rVV10's, and its conduction-band bottom 0.19 eV above r²SCAN+rVV10's, whose gap is 0.93 eV with the supercell's settings. Unless it is said below, a deep level stays put while those edges move, so its depth changes by that edge's shift.", "At a charge of +1, it has 3 S at 2.30 Å and 3 Se at 2.42 Å, where Mo had 3 S at 2.41 Å and 3 Se at 2.52 Å. At a charge of 0, with one unpaired electron and 60% of the atoms' spin on one Mn, it has 3 S at 2.31 Å and 3 Se at 2.43 to 2.45 Å, where Mo had 3 S at 2.41 Å and 3 Se at 2.52 Å. At a charge of −1, with two unpaired electrons and 69% of the atoms' spin on one Mn, it has 3 S at 2.31 Å and 3 Se at 2.45 Å, where Mo had 3 S at 2.41 Å and 3 Se at 2.52 Å. At a charge of −2, with three unpaired electrons and 77% of the atoms' spin on one Mn, it has 3 S at 2.32 Å and 3 Se at 2.46 Å, where Mo had 3 S at 2.41 Å and 3 Se at 2.52 Å.", "These energies put the crystal 6 meV per atom above its competing phases of other formulas, which is within the functional's error, so it is taken as level with them, which narrows the chemical potentials' range or fixes them.", "At a charge of −1 the defect can capture a hole from the valence-band top, which frees 0.87 eV. The atoms then move, by 1.8 amu^½ Å in mass-weighted distance, and give 0.06 eV to phonons, so the emission peaks at 0.81 eV. They relax too little within the cell for the phonons' energy to be told from noise, but by a classical estimate the band is 0.13 eV wide at half its height at 300 K. As it came, that energy is 26 meV, for a Huang–Rhys factor of 2.4, which is only for information. The two states' parabolas cross 2.6 eV up, which is the classical barrier to capture without light. Any error in HSE06's gap passes into these energies. This isn't the light of a transition within Mn's own d or f shells, which wasn't calculated. With so little relaxation the barrier can't be told from noise either. In our tests in GaN, this method's emission peaks were 0.15 to 0.9 eV too low.", "Where Mn has a partly filled d or f shell, its levels are less sure, since r²SCAN misplaces such a shell. That near the conduction-band bottom, and at so high a charge, (−1/−2) may not lie in the gap at all, given the error of the correction for the cell's size.", "With the Fermi level at the valence-band top, the formation energy is 6.39 eV at a charge of −3. By these runs that charge is never stable, and in a larger cell the defect may not keep it.", "The level (+1/0) lies inside r²SCAN's own valence band, and would leave the gap if it moved with that edge to HSE06's. The level (−1/−2) lies inside r²SCAN's own conduction band, and would leave the gap if it moved with that edge to HSE06's. The level (+1/0) lies so near the valence-band top that the charge +1 may not be stable. Only the nearest neighbours are listed, so longer bonds may be left out.", "The remaining notes are on the crystal's structure and ground state.", "At its size, the gap in r²SCAN+rVV10 is typically 20 to 40% too narrow, by our tests, and can be under half the real one."]}, "run_times": {"this_property": ["Our DFT code, r²SCAN single point, 2 runs (6 atoms): 5 s (98 k-points) and 7 s (432 k-points) on 4 vCPUs (AMD EPYC).", "Our DFT code, r²SCAN single point with band energies, 4 runs (6 atoms): from 6 s (243 k-points, bands at 4 k-points) to 13 s (300 k-points, bands at 124 k-points) on 4 vCPUs (AMD EPYC), summing to 35 s.", "Our DFT code, HSE06 single point with band energies (6 atoms, 243 k-points, bands at 1 k-point): 30 s on 16 vCPUs (AMD EPYC).", "Our DFT code, HSE06 single point (6 atoms, 243 k-points): 23 s on 16 vCPUs (AMD EPYC).", "Our DFT code, r²SCAN DFPT Γ-point phonons, permittivity and Born charges with their ground state (6 atoms, 243 k-points, further k-points of its own for the field's response): 23 s on 16 vCPUs (AMD EPYC).", "pydefect, finite-size charge corrections, 38 runs: 2 to 4 s each on 4 vCPUs, summing to 94 s.", "Its runs, timed or not, include those on the perfect crystal, and any on an element, but not those behind its hull of competing phases."]}}